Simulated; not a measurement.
{"film": "amorphous InGaZnO₄ of low density (4.75 g/cm³)", "defect": "an oxygen vacancy", "method": "Plane-wave PAW DFT in VASP 6.6.1, with the potentials In_d, Ga_d_GW, Zn, O and H, at 450 eV, in a periodic amorphous cell of about 72 metal atoms, made self-consistent at the one k-point (¼, ¼, ¼). Each run begins with a rough one in PBEsol, which in a charged cell gives a BRMIX warning, as it starts from neutral atoms. Every run is a single point at a structure that r²SCAN relaxed in our DFT code, in a cell that a learned potential had quenched. A defect's structure is a minimum from a search about one site. It needn't be the lowest there, nor its charge the stable one. The cell has one defect for about 100 O, and a uniform background cancels any charge. Its O are matched to the perfect film's by the least movement, which also names any vacant site, and a distance from the defect is from the nearest of that site and its H. The O K edge is the absorption of X-rays by one O's 1s electron, in the dipole approximation, as the mean of three polarisations. The cell is made self-consistent, without spin, with a whole 1s electron or half of one taken from that O and from the cell, in the meta-GGA r²SCAN or LAK. With that density held, the empty levels are found at four special k-points. A line's energy is its level, plus the cost in total energy of the whole hole in the same functional, plus one constant for each method, which puts crystalline ZnO's highest peak at 537.6 eV, the median of seven published spectra, which span 1.1 eV. Lines are Gaussians, 1 eV wide at half height, and there are no vibrations or excitations of a second electron. Everything is for 528 to 548 eV. The edge is where the cross-section first reaches 0.25 Mb, the mean energy is weighted by it, and a peak is a maximum that stands out by 3% of the highest. An initial-state shift is the depth of r²SCAN's 1s level with no hole, less the mean in the perfect cell. For that, the levels of the half of the atoms that lie furthest from the defect are aligned with the perfect cell's. The O is the hydroxyl's, or at a vacancy the one within 4 Å whose level the vacancy changes most, up or down. It's compared with the O at the same site of the perfect film. A film's spectrum would be the mean over all its O. In, Ga and Zn count as bonded to O within 2.65, 2.35 and 2.5 Å, and to H within 2.45, 2.2 and 2.25, and H to O within 1.3.", "film's_making": "The film is modelled by 8 cubic, periodic and stoichiometric cells of 168 atoms, with no surface and no hydrogen of their own. A learned potential cooled each from a melt, at 10 K/ps from 1,900 to 700 K, in a swollen box that it then released, which left it less dense, with wider voids. r²SCAN relaxed the cells to zero pressure, though a cube keeps a shear stress of about 1 GPa, and aged them: it put a vacancy (neutral, and +2) or a proton at each O, or a hydride beside each metal atom, relaxed, undid that and relaxed again, and kept any form that was over 0.04 eV lower with no O–O or metal–metal bond. A wider search can still find lower ones. A sputtered or ALD film isn't made so, and its structure may differ.", "known_errors": "At three sites in r²SCAN with a whole hole, a 3×3×3 mesh in place of the four k-points changed the cross-section by 1% on average, and moved the edge and peaks by at most 0.1 eV, though a faint peak can come or go. No larger cell was tried, and no second code has repeated a spectrum.", "lab_check": "Six measured peaks of crystalline β-Ga₂O₃, In₂O₃ and Mg(OH)₂ were compared with our nearest ones. On the scale that we had fixed beforehand, from the highest peaks of ZnO and MgO, r²SCAN's with a whole hole were 1.0 eV off on average, or 30% of the peaks' spacing, which misses our bar of 15%. That matched different peaks of MgO, so after seeing the spectra we set the scale here on ZnO alone. On it the miss is 0.5 eV (15%) with a whole hole in either functional, which is no fresh test. Half a hole does as well on the oxides, but gives no separate first peak in the hydroxide. The heights weren't checked, and we found no measured spectrum of a film like these or of a defect.", "series": "O K edges: oxygen vacancies in amorphous InGaZnO₄ of low density (4.75 g/cm³)", "cell": {"name": "cell 1, site 149", "atoms_with_no_defect": "In24 Ga24 Zn24 O96", "side_Å": 13.92, "film's_density_g/cm³": 4.75}, "charge": "0", "metals_about_the_vacant_site_in_the_perfect_film": "In2Zn", "atoms_within_4_Å_of_the_defect_or_described_below,_by_their_numbers_in_this_cell,_xyz_in_Å": "the vacant site: 0.00 0.00 0.00; In 1: 0.38 -0.61 -1.64; Zn 51: 0.64 1.90 -1.02; In 17: -1.67 -1.85 0.19; O 113: -2.78 -0.33 -0.90; O 152: -0.25 -2.66 -1.23; O 133: -2.45 -0.79 1.80; Ga 39: -2.17 1.19 -2.17; O 145: -1.32 -0.31 -3.06; O 125: -0.17 -3.07 1.59; O 147: -0.01 3.46 -0.32; O 81: 2.09 1.78 -2.19; In 6: -3.35 0.91 0.82; O 84: -2.58 2.37 -0.70; O 111: 1.95 -1.08 -2.92", "about_this_form": ["The perfect film here is a lower form of the cell, to which the search for this defect led.", "The film doesn't go back once this defect is undone, so its changes include a lasting rearrangement."], "O": "atom 152", "is": "the most changed O within 4 Å", "neighbours_(and_how_many_O_each_metal_has)": "Zn at 2.05 Å (4 O), In at 2.17 Å (5 O), In at 2.19 Å (3 O), In at 2.30 Å (6 O)", "from_the_defect_Å": 2.94, "in_the_perfect_film": "Zn at 2.05 Å (5 O), In at 2.18 Å (5 O), In at 2.21 Å (6 O), In at 2.31 Å (6 O)", "moved_from_there_Å": 0.16, "initial-state_shift_in_r²SCAN_eV": 0.68, "of_which_the_change_from_the_perfect_film_eV": 0.58, "absorption_in_the_perfect_film": {"cross-section_in_Mb_at_every_0.5_eV_from_528_eV": {"r²SCAN, whole hole": "0.00 0.00 0.00 0.00 0.01 0.03 0.12 0.29 0.49 0.81 1.27 1.37 0.93 0.52 0.44 0.47 0.52 0.55 0.59 0.63 0.63 0.70 0.77 0.72 0.68 0.66 0.64 0.55 0.49 0.43 0.35 0.31 0.29 0.27 0.26 0.26 0.28 0.29 0.31 0.33 0.35", "r²SCAN, half a hole": "0.00 0.00 0.00 0.00 0.03 0.09 0.19 0.30 0.46 0.78 1.29 1.49 1.06 0.71 0.59 0.57 0.60 0.65 0.69 0.69 0.72 0.85 0.90 0.86 0.82 0.84 0.80 0.74 0.69 0.57 0.46 0.41 0.35 0.32 0.31 0.31 0.31 0.33 0.35 0.37 0.39", "LAK, whole hole": "0.00 0.00 0.00 0.00 0.01 0.04 0.15 0.32 0.52 0.84 1.23 1.27 0.86 0.49 0.42 0.46 0.51 0.54 0.58 0.61 0.61 0.69 0.74 0.69 0.66 0.63 0.60 0.54 0.50 0.42 0.34 0.31 0.29 0.27 0.25 0.26 0.27 0.29 0.31 0.33 0.35"}, "peaks_in_eV_(and_Mb)": {"r²SCAN, whole hole": "533.3 (1.41), 539.0 (0.77)", "r²SCAN, half a hole": "533.4 (1.51), 538.9 (0.90)", "LAK, whole hole": "533.3 (1.32), 538.9 (0.74)"}, "edge_eV": {"r²SCAN, whole hole": 531.39, "r²SCAN, half a hole": 531.28, "LAK, whole hole": 531.31}, "mean_energy_eV": {"r²SCAN, whole hole": 538.13, "r²SCAN, half a hole": 538.3, "LAK, whole hole": 538.13}}, "absorption_with_the_defect": {"cross-section_in_Mb_at_every_0.5_eV_from_528_eV": {"r²SCAN, whole hole": "0.00 0.00 0.00 0.00 0.01 0.06 0.21 0.39 0.60 0.81 1.05 1.20 1.02 0.62 0.43 0.50 0.58 0.56 0.56 0.61 0.67 0.70 0.69 0.56 0.45 0.44 0.48 0.49 0.46 0.44 0.42 0.40 0.40 0.39 0.35 0.31 0.31 0.30 0.29 0.30 0.32", "r²SCAN, half a hole": "0.00 0.00 0.00 0.00 0.03 0.14 0.32 0.51 0.68 0.84 1.14 1.33 1.10 0.70 0.62 0.68 0.64 0.63 0.70 0.76 0.81 0.88 0.82 0.65 0.56 0.57 0.60 0.57 0.55 0.53 0.50 0.50 0.50 0.45 0.39 0.36 0.36 0.34 0.34 0.35 0.36", "LAK, whole hole": "0.00 0.00 0.00 0.00 0.01 0.08 0.23 0.42 0.64 0.86 1.04 1.11 0.88 0.54 0.43 0.52 0.59 0.55 0.54 0.58 0.64 0.69 0.67 0.54 0.43 0.42 0.46 0.46 0.45 0.44 0.41 0.39 0.40 0.39 0.35 0.31 0.30 0.30 0.29 0.30 0.32"}, "peaks_in_eV_(and_Mb)": {"r²SCAN, whole hole": "533.5 (1.20), 536.1 (0.59), 538.7 (0.71), 541.3 (0.50)", "r²SCAN, half a hole": "533.5 (1.33), 535.5 (0.68), 538.6 (0.89), 540.9 (0.60)", "LAK, whole hole": "533.4 (1.12), 535.9 (0.59), 538.6 (0.69), 541.3 (0.47)"}, "edge_eV": {"r²SCAN, whole hole": 531.12, "r²SCAN, half a hole": 530.81, "LAK, whole hole": 531.07}, "mean_energy_eV": {"r²SCAN, whole hole": 538.13, "r²SCAN, half a hole": 538.13, "LAK, whole hole": 538.11}}, "change_from_the_perfect_film_eV": {"edge": {"r²SCAN, whole hole": -0.28, "r²SCAN, half a hole": -0.47, "LAK, whole hole": -0.24}, "mean energy": {"r²SCAN, whole hole": 0.0, "r²SCAN, half a hole": -0.17, "LAK, whole hole": -0.02}}, "run_times": ["r²SCAN ground state, with core levels and field gradients, in VASP, 2 runs (167 to 168 atoms): 678 to 1,046 s each on 16 vCPUs (AMD EPYC, Intel Xeon).", "r²SCAN single point with a core hole, and its absorption at that density, in VASP, 2 runs (167 to 168 atoms): 2,491 to 3,315 s each on 16 vCPUs (AMD EPYC, Intel Xeon).", "r²SCAN single point with half a core hole, and its absorption at that density, in VASP, 2 runs (167 to 168 atoms): 2,569 to 2,970 s each on 16 vCPUs (AMD EPYC, Intel Xeon).", "LAK single point with a core hole, and its absorption at that density, in VASP, 2 runs (167 to 168 atoms): 1,677 to 2,620 s each on 16 vCPUs (AMD EPYC, Intel Xeon).", "LAK ground state, with core levels and field gradients, in VASP, 2 runs (167 to 168 atoms): 586 to 717 s each on 16 vCPUs (AMD EPYC, Intel Xeon)."]}